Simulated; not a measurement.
{"formula": "Ca2Mg2As3", "space_group": "C2/m", "property": "electric field gradients and quadrupole couplings", "method": {"name": "r²SCAN", "program": "dft", "known_error": "In our tests on 74 crystals, 83 quadrupole couplings of various elements lay typically 10% from the measured ones, and within 25% four times in five, though small ones can be far off."}, "notes": ["The gradients are for atoms at rest. Vzz is the tensor's principal value of largest size. A coupling is the size of eQVzz/h, for the isotope's tabulated quadrupole moment Q (Stone, IAEA, INDC(NDS)-0833, 2021). A site's number counts its element's sites in the structure's order."], "caution": "Some of these results are doubtful; see the notes after them.", "structure": {"cell": {"a": 15.812, "b": 4.328, "c": 11.949, "beta": 125.87}, "sites": [["Ca", "4i", 0.1178, 0, 0.4683], ["Ca", "4i", 0.2314, 0, 0.8289], ["Mg", "4i", 0.0876, 0, 0.1591], ["Mg", "4i", 0.4527, 0, 0.1828], ["As", "4i", 0.1261, 0, 0.9732], ["As", "4i", 0.3456, 0, 0.6874], ["As", "4i", 0.4174, 0, 0.3791]], "relaxed_in": "r²SCAN", "starting_structure": "a calculated one from the Alexandria database"}, "values": {"sites": {"Ca1": {"Vzz_1e21_V_per_m2": 0.96, "asymmetry": 0.35, "isotope": "43Ca", "quadrupole_coupling_size_MHz": 0.952, "highest_NQR_line_MHz": 0.201}, "Ca2": {"Vzz_1e21_V_per_m2": 0.63, "asymmetry": 0.81, "isotope": "43Ca", "quadrupole_coupling_size_MHz": 0.624, "highest_NQR_line_MHz": 0.124}, "Mg1": {"Vzz_1e21_V_per_m2": 0.95, "asymmetry": 0.21, "isotope": "25Mg", "quadrupole_coupling_size_MHz": 4.58, "highest_NQR_line_MHz": 1.36}, "Mg2": {"Vzz_1e21_V_per_m2": -0.31, "asymmetry": 0.79, "isotope": "25Mg", "quadrupole_coupling_size_MHz": 1.51, "highest_NQR_line_MHz": 0.414}, "As1": {"Vzz_1e21_V_per_m2": 2.76, "asymmetry": 0.37, "Vzz_axis": "at 59° to its shortest bond (to Mg)", "isotope": "75As", "quadrupole_coupling_size_MHz": 20.8, "highest_NQR_line_MHz": 10.6}, "As2": {"Vzz_1e21_V_per_m2": -2.07, "asymmetry": 0.42, "Vzz_axis": "at 70° to its shortest bond (to Mg)", "isotope": "75As", "quadrupole_coupling_size_MHz": 15.6, "highest_NQR_line_MHz": 8.02}, "As3": {"Vzz_1e21_V_per_m2": 30.2, "asymmetry": 0.14, "Vzz_axis": "towards a neighbouring As", "isotope": "75As", "quadrupole_coupling_size_MHz": 227, "highest_NQR_line_MHz": 114}}}, "ground_state": {"method": "r²SCAN", "program": "dft", "energy_above_hull_meV_per_atom": 45, "magnetic_order": "none"}, "notes_on_the_results": {"notes": ["By Löwdin's projections, As1's p orbital along the axis of Vzz holds 1.57 electrons, and the two across it 1.60 each on average; As2's p orbital along the axis of Vzz holds 1.59 electrons, and the two across it 1.55 each on average; As3's p orbital along the axis of Vzz holds 1.00 electrons, and the two across it 1.55 each on average. These counts move charge from anions to cations, so they compare only between sites with like neighbours, and to about 0.03 electron. In our tests such counts followed large changes of a gradient, but not always those of about 10%.", "Where the asymmetry is near 1, Vzz's sign and axis say little.", "The remaining notes are on the crystal's structure and ground state.", "At its size, the gap in r²SCAN is typically 20 to 40% too narrow, by our tests, and can be under half the real one."]}, "run_times": {"this_property": ["r²SCAN single point with electric field gradients (14 atoms, 120 k-points): 20 s on 4 vCPUs (AMD EPYC).", "r²SCAN single point (14 atoms, 120 k-points): 38 s on 4 vCPUs (AMD EPYC).", "Together these used 3.9 vCPU-minutes."]}}